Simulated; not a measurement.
{"material": "Ti₃AlC₂ on GaN(10-10)", "family": "contacts to nitride semiconductors", "design": {"semiconductor": "GaN", "face": "(10-10)", "contact": "Ti3AlC2"}, "name": "Ti₃AlC₂ on GaN(10-10)", "semiconductor": "GaN", "semiconductor_face": "(10-10)", "contact": "Ti3AlC2", "contact_structure": "MAX phase", "contact_space_group": "P6_3/mmc", "spin": "none, so any magnetic order is left out", "terminating_element": null, "segregated_element": null, "method": "Periodic cells of alternating semiconductor and contact, each with two interfaces and its own orientation of the contact, which takes the strain. The learned potential PET-MAD chose each cell's endings and arrangement. Our DFT code then relaxed all but the semiconductor's middle in r²SCAN (PAW, 480 eV). A barrier joins r²SCAN's Fermi level to the bulk's HSE06 band edges through the electrostatic potential in that middle, with spin–orbit coupling in the valence edge. It and the interface energy are means of the cell's two interfaces. The interface energy is against the bulk semiconductor and the strained contact, whose strain energy is the learned potential's, at the chemical potentials given, which are in the middle of any range that is left free, and against the pure element for any added atoms. That with no reservoir has each cell at the potentials that favour it least, of those that the two crystals allow. A relaxation has settled once its forces are under 0.12 eV/Å and the next step promises under 0.03 eV, or once they are under 0.35 eV/Å and two steps have gained under 0.03 eV.", "check_against_measurements": {"summary": "This method failed its comparison with measurements on such contacts. Against published electron barriers of 13 contacts on GaN and AlN, it was 1.16 eV off (root mean square), though studies of n-type and p-type layers differ by more than that among themselves. Within one study, the difference between two contacts was 1.00 eV off, which is worse than the 0.42 eV of predicting none. AlGaN₂, BN, most compounds and interface energies are unchecked. That comparison came before the search was made to favour stoichiometric faces, and a rerun of most of its cases was still worse than predicting none. The calculated gaps of GaN and AlN are 3.15 and 5.61 eV, against a measured 3.43 (Liu et al., MRS Proceedings) and 6.02 (Physical Review B 82, 075208, 2010). So these values are this method's, and aren't known to be a real contact's.", "properties": {}}, "notes": ["every interface is clean and at 0 K; the search lets the outer 3 to 4 Å of each crystal mix, which for a reactive metal can take up most or all of the contact, as that may be only 11 Å thick", "the search is short and can miss the lowest arrangement, and the barriers have no image lowering or band bending", "the k-mesh is shifted to leave out the zone's centre, so states at a band's very edge aren't sampled; a negative barrier means that the Fermi level lies in the band, and its size is rough", "VASP supplied the band edges' small steps from the k-mesh to the true extrema, and the spin–orbit shift", "in choosing the cells, any more or less N than a stoichiometric face has was priced at whichever end of the semiconductor's range of chemical potentials favours it least"], "caution": "Some of these results are doubtful; see the notes after them.", "electron_barrier_eV": 0.71, "hole_barrier_eV": 2.44, "hse06_band_gap_eV": 3.15, "interface_energy_J_per_m2": -0.75, "interface_energy_with_no_reservoir_J_per_m2": 1.2, "values_are": "means over the cells", "cells_without_a_result": 0, "barrier_standard_error_eV": 0.27, "barrier_standard_error_is": "from the 0.27 eV by which such a contact's cells usually scatter", "chemical_potentials_against_the_elements_eV": {"Ga": -0.65, "N": -0.65, "Ti": -0.62, "Al": -1.86, "C": -0.93}, "cells": [{"contact_face": "(0001)", "contact_strains_percent": [3.9, -2.3], "area_angstrom2": 33.1, "formula": "C16Al4Ga30N31Ti24", "electron_barrier_eV": 0.71, "hole_barrier_eV": 2.44, "interface_energy_J_per_m2": -0.75, "rough_electron_barriers_at_the_semiconductors_upper_and_lower_faces_from_the_field_in_its_middle_eV": [0.79, 0.63], "k_mesh": [6, 6, 1], "largest_force_eV_per_angstrom": 0.091, "relaxation_settled": true, "thickest_mixed_layer_angstrom": 0.0, "contact_atoms": 44, "contact_atoms_over_3.6_angstrom_from_the_semiconductors": 29, "structure_from_the_learned_potential": {"lattice_angstrom": [[3.188, 5.194, 0.0], [-3.188, 5.194, 0.0], [-0.009, -4.477, 37.137]], "species": ["Ti", "Ti", "Ti", "Ti", "C", "C", "C", "C", "Ti", "Ti", "Ti", "Ti", "N", "N", "Ga", "Ga", "N", "N", "Ga", "Ga", "N", "N", "Ga", "Ga", "N", "N", "Ga", "Ga", "Ga", "N", "Ga", "N", "Ga", "N", "Ga", "N", "Ga", "N", "Ga", "N", "Ga", "N", "Ga", "N", "Ga", "N", "Ga", "N", "Ga", "N", "Ga", "N", "Ga", "N", "Ga", "N", "Ga", "N", "Ga", "N", "Ga", "Ga", "N", "N", "N", "N", "Ga", "Ga", "Ga", "Ga", "N", "N", "N", "Ti", "Ti", "Ti", "Ti", "C", "C", "C", "C", "Ti", "Ti", "Ti", "Ti", "C", "C", "C", "C", "Ti", "Ti", "Ti", "Ti", "Al", "Al", "Al", "Al", "Ti", "Ti", "Ti", "Ti", "C", "C", "C", "C"], "cartesian_positions_angstrom": [[1.595, 5.169, -14.558], [-1.593, 5.169, -14.558], [0.001, 2.568, -14.546], [0.001, 7.761, -14.546], [1.595, 6.913, -13.264], [-1.594, 6.913, -13.264], [-0.0, 9.483, -13.228], [-0.0, 4.289, -13.228], [-0.001, 0.828, -12.24], [-0.001, 6.022, -12.24], [1.594, 3.465, -12.134], [-1.595, 3.465, -12.134], [1.593, 3.196, -10.138], [-1.595, 3.196, -10.138], [1.595, 5.205, -10.103], [-1.594, 5.205, -10.103], [-0.0, 0.642, -9.181], [-0.0, 5.836, -9.181], [-0.001, 2.594, -9.201], [-0.001, 7.788, -9.201], [-0.0, 8.425, -7.372], [-0.0, 3.231, -7.372], [0.0, 10.377, -7.323], [-0.0, 5.183, -7.323], [1.594, 5.833, -6.434], [-1.595, 5.833, -6.434], [-1.594, 7.788, -6.436], [1.594, 7.788, -6.436], [1.594, 5.193, -4.583], [1.594, 3.238, -4.608], [-1.594, 5.193, -4.583], [-1.595, 3.238, -4.608], [0.0, 2.599, -3.682], [0.0, 0.642, -3.682], [0.0, 7.792, -3.682], [0.0, 5.836, -3.682], [0.0, 0.002, -1.841], [0.0, 8.433, -1.841], [0.0, 5.196, -1.841], [0.0, 3.239, -1.841], [1.594, 2.599, -0.92], [-1.594, 5.836, -0.92], [-1.594, 2.599, -0.92], [1.594, 5.836, -0.92], [-1.594, 5.196, 0.92], [-1.594, 3.239, 0.92], [1.594, 5.196, 0.92], [1.594, 3.239, 0.92], [0.0, 7.792, 1.841], [0.0, 5.836, 1.841], [0.0, 2.599, 1.841], [0.0, 0.642, 1.841], [0.0, 5.196, 3.682], [0.0, 3.239, 3.682], [0.0, 0.002, 3.682], [0.0, 8.433, 3.682], [-1.594, 2.611, 4.623], [1.594, 5.849, 4.556], [1.594, 2.602, 4.623], [-1.594, 5.842, 4.578], [1.595, 5.189, 6.337], [-1.593, 5.189, 6.376], [-1.594, 3.241, 6.527], [1.595, 3.24, 6.529], [-0.016, 0.668, 7.217], [0.017, 5.86, 7.219], [-0.001, 7.802, 7.491], [0.002, 2.61, 7.493], [-0.083, 10.338, 8.94], [0.094, 5.15, 8.947], [-0.025, 3.258, 9.447], [0.027, 8.449, 9.447], [-1.596, 5.879, 9.717], [-1.597, 4.092, 10.84], [0.126, 1.658, 10.874], [1.592, 4.153, 10.873], [-0.132, 6.85, 10.879], [1.592, 7.596, 12.0], [-0.006, 10.221, 12.019], [0.002, 5.027, 12.02], [-1.597, 7.64, 12.063], [1.592, 5.884, 13.253], [-0.014, 3.298, 13.282], [0.008, 8.492, 13.282], [-1.597, 5.862, 13.291], [1.591, 4.153, 14.592], [-0.001, 6.748, 14.592], [-0.004, 1.554, 14.592], [-1.597, 4.15, 14.598], [-1.597, 7.601, 15.648], [0.002, 5.006, 15.656], [-0.008, 10.199, 15.656], [1.591, 7.597, 15.652], [-0.006, 3.26, 17.943], [-1.602, 5.86, 17.942], [1.587, 5.86, 17.943], [-0.01, 8.454, 17.943], [-1.603, 7.599, 20.23], [-0.009, 5.0, 20.233], [-0.009, 10.194, 20.233], [1.585, 7.599, 20.23], [1.586, 4.149, 21.294], [-0.008, 6.744, 21.296], [-0.008, 1.55, 21.296], [-1.602, 4.149, 21.293]]}, "structure_relaxed_in_r2scan": {"lattice_angstrom": [[3.188, 5.194, 0.0], [-3.188, 5.194, 0.0], [-0.004, -4.51, 37.11]], "species": ["Ti", "Ti", "Ti", "Ti", "C", "C", "C", "C", "Ti", "Ti", "Ti", "Ti", "N", "N", "Ga", "Ga", "N", "N", "Ga", "Ga", "N", "N", "Ga", "Ga", "N", "N", "Ga", "Ga", "Ga", "N", "Ga", "N", "Ga", "N", "Ga", "N", "Ga", "N", "Ga", "N", "Ga", "N", "Ga", "N", "Ga", "N", "Ga", "N", "Ga", "N", "Ga", "N", "Ga", "N", "Ga", "N", "Ga", "N", "Ga", "N", "Ga", "Ga", "N", "N", "N", "N", "Ga", "Ga", "Ga", "Ga", "N", "N", "N", "Ti", "Ti", "Ti", "Ti", "C", "C", "C", "C", "Ti", "Ti", "Ti", "Ti", "C", "C", "C", "C", "Ti", "Ti", "Ti", "Ti", "Al", "Al", "Al", "Al", "Ti", "Ti", "Ti", "Ti", "C", "C", "C", "C"], "cartesian_positions_angstrom": [[1.594, 5.199, -14.571], [-1.594, 5.199, -14.571], [-0.0, 2.603, -14.55], [-0.0, 7.797, -14.55], [1.594, 6.933, -13.275], [-1.594, 6.933, -13.275], [-0.0, 9.53, -13.24], [-0.0, 4.336, -13.24], [-0.0, 0.868, -12.259], [-0.0, 6.062, -12.259], [1.594, 3.474, -12.164], [-1.594, 3.474, -12.164], [1.594, 3.192, -10.153], [-1.594, 3.192, -10.153], [1.594, 5.214, -10.12], [-1.594, 5.214, -10.12], [-0.0, 0.642, -9.164], [-0.0, 5.836, -9.164], [-0.0, 2.591, -9.21], [-0.0, 7.785, -9.21], [-0.0, 8.425, -7.368], [-0.0, 3.231, -7.368], [-0.0, 10.375, -7.332], [-0.0, 5.182, -7.332], [1.594, 5.83, -6.43], [-1.594, 5.83, -6.43], [-1.594, 7.784, -6.442], [1.594, 7.784, -6.442], [1.594, 5.192, -4.589], [1.594, 3.237, -4.606], [-1.594, 5.192, -4.589], [-1.594, 3.237, -4.606], [0.0, 2.599, -3.682], [0.0, 0.642, -3.682], [0.0, 7.792, -3.682], [0.0, 5.836, -3.682], [0.0, 0.002, -1.841], [0.0, 8.433, -1.841], [0.0, 5.196, -1.841], [0.0, 3.239, -1.841], [1.594, 2.599, -0.92], [-1.594, 5.836, -0.92], [-1.594, 2.599, -0.92], [1.594, 5.836, -0.92], [-1.594, 5.196, 0.92], [-1.594, 3.239, 0.92], [1.594, 5.196, 0.92], [1.594, 3.239, 0.92], [0.0, 7.792, 1.841], [0.0, 5.836, 1.841], [0.0, 2.599, 1.841], [0.0, 0.642, 1.841], [0.0, 5.196, 3.682], [0.0, 3.239, 3.682], [0.0, 0.002, 3.682], [0.0, 8.433, 3.682], [-1.594, 2.613, 4.637], [1.594, 5.853, 4.547], [1.594, 2.603, 4.635], [-1.594, 5.844, 4.568], [1.594, 5.198, 6.339], [-1.595, 5.203, 6.381], [-1.595, 3.255, 6.521], [1.594, 3.248, 6.519], [-0.018, 0.68, 7.207], [0.017, 5.874, 7.207], [-0.0, 7.813, 7.508], [-0.001, 2.619, 7.508], [-0.088, 10.34, 8.938], [0.085, 5.147, 8.938], [-0.016, 3.253, 9.43], [0.013, 8.446, 9.43], [-1.596, 5.861, 9.717], [-1.596, 4.097, 10.853], [0.118, 1.632, 10.883], [1.592, 4.123, 10.861], [-0.123, 6.826, 10.884], [1.592, 7.589, 11.989], [-0.008, 10.208, 12.0], [0.003, 5.014, 12.0], [-1.597, 7.623, 12.033], [1.592, 5.874, 13.226], [-0.01, 3.291, 13.268], [0.005, 8.485, 13.268], [-1.597, 5.86, 13.278], [1.592, 4.151, 14.572], [-0.003, 6.749, 14.571], [-0.002, 1.555, 14.571], [-1.597, 4.147, 14.568], [-1.597, 7.598, 15.644], [-0.002, 5.005, 15.638], [-0.004, 10.199, 15.638], [1.591, 7.593, 15.636], [-0.009, 3.228, 17.915], [-1.598, 5.822, 17.917], [1.59, 5.82, 17.916], [0.002, 8.422, 17.915], [-1.598, 7.604, 20.197], [-0.004, 5.001, 20.195], [-0.004, 10.195, 20.195], [1.59, 7.604, 20.198], [1.59, 4.154, 21.27], [-0.004, 6.749, 21.257], [-0.004, 1.555, 21.257], [-1.598, 4.154, 21.27]]}}], "notes_on_the_results": {"notes": ["a negative interface energy may mean that the two crystals gain by reacting, or may come from where a free chemical potential was put in its range. The barrier is that of the arrangements found, and another search could give a different one", "the search could add or remove atoms at the chemical potentials given, as if from a reservoir, and the interface energy includes what that gained; had the two crystals been their only source, with pure elements left over, the same cells would give 1.20 J/m², or less if those elements reacted in turn"]}, "run_times": ["structure search with the learned potential PET-MAD (105 atoms): 522 s on 16 vCPUs (Intel Xeon).", "r²SCAN relaxation in our DFT code (105 atoms): 146 s on 16 vCPUs (AMD EPYC).", "r²SCAN single point in our DFT code (105 atoms): 333 s on 16 vCPUs (AMD EPYC)."]}